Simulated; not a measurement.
{"formula": "CoTi2O5", "space_group": "C2/c", "property": "magnetic ground state among collinear orders", "method": {"name": "r²SCAN+U (U = 2.3 eV on Co and 1.4 eV on Ti)", "program": "dft", "known_error": "On oxides and halides with a U in our tests, it told rightly whether a magnet has a net moment or is an antiferromagnet in 158 of 184, missed measured ordered moments by 0.3 μB on average, and gave an order to 10 of 11 that really have none. Its competing phases and elements may have used any of our builds. Put on one zero, their energies agreed within 0.13 meV per atom in nine of ten, but about one magnetic run in fifty ended in another state."}, "notes": ["The moments are spins alone, and a site's is that within a sphere whose radius is about 0.4 of its atom's shortest bond.", "A label such as O2 counts that element's sites, in the structure's order.", "In our tests on oxides, the gap in r²SCAN with a U missed measured ones by 0.5 eV on average, and was about as often too wide as too narrow."], "caution": "Some of these results are doubtful; see the notes after them.", "values": {"magnetic_order": "antiferromagnetic", "kind_of_order_is_decided_in_this_method": true, "net_moment_μB_per_formula_unit": 0.0, "site_moments_μB": {"Co": [2.61, -2.61], "O2": [0.03, -0.03]}, "list_of_orders": [{"order": "the ground state's order (spins opposed in all of the Co–Co pairs at 3.52 Å, all at 5.15 Å and half at 5.64 Å)", "energy_meV_per_magnetic_atom": -2.0}, {"order": "spins opposed in all of the Co–Co pairs at 3.52 Å, none at 5.15 Å and half at 5.64 Å", "energy_meV_per_magnetic_atom": -1.8}, {"order": "spins opposed in half of the Co–Co pairs at 3.52 Å, all at 5.15 Å and half at 5.64 Å", "energy_meV_per_magnetic_atom": -1.2}, {"order": "spins opposed in half of the Co–Co pairs at 3.52 Å, none at 5.15 Å and 3/4 at 5.64 Å", "energy_meV_per_magnetic_atom": -1.1}, {"order": "parallel spins", "energy_meV_per_magnetic_atom": 0}]}, "structure": {"cell": {"a": 10.023, "b": 5.147, "c": 7.046, "beta": 110.52}, "sites": [["Co", "4a", 0, 0, 0], ["Ti", "8f", 0.1333, 0.4846, 0.2182], ["O", "4e", 0, 0.2163, 0.25], ["O", "8f", 0.086, 0.3569, 0.944], ["O", "8f", 0.1946, 0.1735, 0.6656]], "relaxed_in": "r²SCAN+U (U = 2.3 eV on Co and 1.4 eV on Ti)", "starting_structure": "a calculated one from the Open Quantum Materials Database"}, "ground_state": {"method": "r²SCAN+U", "program": "dft", "energy_above_hull_meV_per_atom": 25}, "notes_on_the_results": {"notes": ["By their coarse meshes of k-points, the list's energies can be several meV off.", "The crystal lies 25 meV per atom above another structure of this formula, one from the Materials Project in space group Cmcm.", "Spins are opposed in all of the Co–Co pairs at 3.52 Å.", "This is the lowest state found from ten collinear starts. The list's distances and energies, per Co, are from rougher runs with fewer k-points, on the structure relaxed from parallel spins. With the full k-points, and relaxed only where that promised a gain, this state lies 2.0 meV per Co below parallel spins. Relaxing this order promised next to no gain, so its structure is the one to which the parallel start relaxed. The list leaves out further states, from −0.8 up.", "The electrons with a U may settle in several states, and this is the lowest that a search found in this cell."]}}